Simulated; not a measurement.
{"formula": "Nb2CS", "space_group": "P6_3/mmc", "property": "surface energy and work function", "of": {"face": "(0 0 0 1)", "termination": "half a plane of S, with Nb at 1.80 Å beneath it as cut"}, "method": {"name": "r²SCAN on a slab", "program": "dft", "known_error": "In our r²SCAN tests, work functions were 0.2 eV too low on average and up to 0.7 (37 faces of 16 crystals), and five elements' mean surface energies within 21% of measurement; compounds' are untested."}, "notes": ["The surface stress is rough: in our test on one face of a metal, it went from 0.8 to 1.9 N/m with the mesh and the thickness.", "The cut leaves half of one plane on each side, and a face that ends in a whole plane can have very different values.", "The cut breaks 31.3 Nb–S (2.63 Å) bonds per nm², for the two new faces together.", "The slab is bare and stoichiometric. A learned potential (PET-OMat) chose its cut and starting positions, from which r²SCAN relaxed it. A reconstruction may have been missed, and no other thickness was tried."], "structure": {"cell": {"a": 3.325, "c": 11.542}, "sites": [["Nb", "4f", "1/3", "2/3", 0.5941], ["C", "2a", 0, 0, 0], ["S", "2c", "1/3", "2/3", 0.25]], "relaxed_in": "r²SCAN", "starting_structure": "a calculated one from the Materials Project", "slab": {"atoms": 16, "thickness_A": 11.5, "surface_cell": {"a": 3.33, "b": 5.76, "gamma": 90.0}}}, "values": {"surface_energy_J_per_m2": 1.01, "work_function_eV": 5.18, "tensile_surface_stress_averaged_over_directions_N_per_m": 2.7, "outer_atoms_move_out_from_slab_middle_A": {"S": -0.13}}, "ground_state": {"method": "r²SCAN", "program": "dft", "energy_above_hull_meV_per_atom": 17, "magnetic_order": "none"}, "run_times": {"this_property": ["The learned potential PET-OMat, first guess at the structure, which DFT may not use (8 atoms): 7 s on 4 vCPUs (Intel Xeon).", "The learned potential PET-OMat, screening and relaxations of candidate slabs, 3 runs (at most 112 atoms): from 42 s (1 face) to 3.4 min (13 faces) on 16 vCPUs, summing to 5.2 min.", "r²SCAN relaxation in a fixed cell (16 atoms, 77 k-points, cell with vacuum, 6 steps): 4 s on one H100 GPU.", "r²SCAN relaxation in a fixed cell, 2 runs (32 atoms, cell with vacuum): 33 s (44 k-points, 6 steps) and 1.7 min (33 k-points, 7 steps) on 16 vCPUs (AMD EPYC).", "r²SCAN single point, 4 runs: from 27 s (16 atoms, 1,020 k-points) to 90 s (32 atoms, 85 k-points, cell with vacuum) on 16 vCPUs, summing to 3.0 min.", "r²SCAN single point, 2 runs (8 atoms): 57 s (1,955 k-points) and 95 s (2,040 k-points) on 4 vCPUs (AMD EPYC).", "Together these used 2.9 vCPU-hours and 4 s of an H100.", "These runs were for 3 cuts of its faces together."]}}